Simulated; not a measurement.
{"formula": "K4AgCu3F12", "space_group": "I4/mmm", "property": "Bader charges", "method": {"name": "r²SCAN+U (U = 3 eV on Cu), with Bader's analysis of the density", "program": "our DFT code", "known_error": "In our tests on over 100 crystals, our DFT code's and VASP's mean charges of an element differed by 0.01 e in the median, and by about 0.3 e at most, in perchlorates, where our DFT code's match a calculation with all the electrons."}, "notes": ["Sites are numbered by element in the order of the structure's list, and are given only where an element's atoms differ by 0.05 e or more.", "A Bader charge is not an oxidation state: in a salt it's usually smaller, and in an alloy it also counts how the atoms share the space.", "Our own script averages the atoms' charges, and gives any maximum of the density on a bond between two like atoms of a non-metal or metalloid to those atoms.", "The remaining notes are on the crystal's structure and ground state.", "r²SCAN+U can choose the wrong magnetic order, or give one to a crystal that really has none.", "Where Cu is beyond divalent, the gap and the moments can be false: r²SCAN with a U gave both to LaCuO₃, whose films are paramagnetic metals (Wang et al., arXiv:2504.07369, 2025).", "With a U, an order of the d orbitals can distort a crystal far more than it really does."], "caution": "The crystal's structure or ground state is in some doubt; see the notes after the results.", "values": {"mean_charges_e": {"K": 0.9, "Ag": 1.18, "Cu": 1.46, "F": -0.76}, "charges_of_unlike_sites_e": {"Cu1": 1.49, "Cu2": 1.44, "F1": -0.78, "F2": -0.72, "F3": -0.76, "F4": -0.78}, "mean_basin_volumes_Å3": {"K": 18.5, "Ag": 14.3, "Cu": 8.5, "F": 13.8}}, "structure": {"cell": {"a": 8.259, "c": 8.189}, "sites": [["K", "8f", 0.25, 0.25, 0.25], ["Ag", "2a", 0, 0, 0], ["Cu", "2b", 0, 0, 0.5], ["Cu", "4c", 0, 0.5, 0], ["F", "4d", 0, 0.5, 0.25], ["F", "4e", 0, 0, 0.2489], ["F", "8i", 0.2748, 0, 0], ["F", "8j", 0.2655, 0.5, 0]], "relaxed_in": "r²SCAN+U (U = 3 eV on Cu)", "starting_structure": "a calculated one from the Alexandria database"}, "ground_state": {"method": "r²SCAN+U", "program": "our DFT code", "energy_above_hull_meV_per_atom": 13, "magnetic_order": "antiferromagnetic"}, "notes_on_the_results": {"notes": ["The remaining notes are on the crystal's structure and ground state.", "The crystal's relaxation began in space group Im-3m with 20 atoms in the primitive cell, and didn't keep that symmetry.", "The crystal has moments on Ag, which has no U, and in our tests on such compounds the gap in r²SCAN+U was typically a third of HSE06's."]}, "run_times": {"this_property": ["Our DFT code, r²SCAN+U single point with Bader charges (40 atoms, 5×5×5 k-mesh, spin-polarised): 2.0 min on 16 vCPUs (Intel Xeon)."]}}